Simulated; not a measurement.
{"formula": "Sr2Ti6O13", "space_group": "C2/m", "property": "magnetic ground state among collinear orders", "method": {"name": "r²SCAN+U (U = 1.4 eV on Ti)", "program": "dft", "known_error": "On oxides and halides with a U in our tests, it told rightly whether a magnet has a net moment or is an antiferromagnet in 158 of 184, missed measured ordered moments by 0.3 μB on average, and gave an order to 10 of 11 that really have none."}, "notes": ["The moments are spins alone, and a site's is that within a sphere whose radius is about 0.4 of its atom's shortest bond.", "A label such as Ti3 counts that element's sites, in the structure's order.", "A U can give moments to a compound with one d electron that really has none, as it does the metal SrVO₃, and VO₂, whose ions really pair."], "caution": "Some of these results are doubtful; see the notes after them.", "values": {"magnetic_order": "antiferromagnetic", "kind_of_order_is_decided_in_this_method": true, "net_moment_μB_per_formula_unit": 0.0, "site_moments_μB": {"Ti3": [0.47, -0.47]}, "list_of_orders": [{"order": "the ground state's order (spins opposed in all of the Ti3–Ti3 pairs at 3.89 Å, half at 4.57 Å, half at 5.37 Å and half at 7.67 Å)", "energy_meV_per_magnetic_atom": -49}, {"order": "spins opposed in none of the Ti3–Ti3 pairs at 3.89 Å, none at 4.57 Å, all at 5.37 Å and none at 7.67 Å", "energy_meV_per_magnetic_atom": 0.0}, {"order": "parallel spins", "energy_meV_per_magnetic_atom": 0}, {"order": "spins opposed in none of the Ti3–Ti3 pairs at 3.89 Å, all at 4.57 Å, none at 5.37 Å and all at 7.67 Å", "energy_meV_per_magnetic_atom": 1.4}]}, "structure": {"cell": {"a": 14.824, "b": 3.894, "c": 9.111, "beta": 98.34}, "sites": [["Sr", "4i", 0.4514, 0, 0.2213], ["Ti", "4i", 0.1209, 0, 0.0982], ["Ti", "4i", 0.1644, 0, 0.4435], ["Ti", "4i", 0.2446, 0, 0.7745], ["O", "2a", 0, 0, 0], ["O", "4i", 0.0647, 0, 0.2996], ["O", "4i", 0.1249, 0, 0.6205], ["O", "4i", 0.1656, 0, 0.9153], ["O", "4i", 0.2362, 0, 0.2494], ["O", "4i", 0.3006, 0, 0.5692], ["O", "4i", 0.376, 0, 0.8862]], "relaxed_in": "r²SCAN+U (U = 1.4 eV on Ti)", "starting_structure": "a measured one from the Crystallography Open Database"}, "ground_state": {"method": "r²SCAN+U", "program": "dft", "energy_above_hull_meV_per_atom": 14}, "notes_on_the_results": {"notes": ["By their coarse meshes of k-points, the list's energies can be several meV off.", "Spins are opposed in all of the Ti3–Ti3 pairs at 3.89 Å and in half at 4.53 Å. The spins form (110) layers 1.9 Å apart, two up and two down. The pairs that O bridges at over 140° are Ti–O–Ti at 3.89 Å (158°), all opposed.", "This is the lowest state found from 14 collinear starts. The list's distances and energies, per magnetic atom, are from rougher runs with fewer k-points, on the structure relaxed from parallel spins. With the two compared states relaxed and with the full k-points, this state lies 59 meV per magnetic atom below parallel spins. The list leaves out further states, from +15.2 up. In the list, the states at 0.0, 0 and +1.4 are metals. The atoms that count as magnetic here are 1/3 of the Ti."]}}